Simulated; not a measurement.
{"material": "amorphous La₀.₉Sc₀.₁O₁.₅ on GaN", "family": "amorphous insulators on GaN and silicon carbide", "design": {"channel": "GaN", "host": "La", "guest": "Sc", "share": 0.1, "nitrogen": 0}, "what": "one cell of amorphous La₀.₉Sc₀.₁O₁.₅", "formula": "La34Sc4O57", "method": "Quenched from the melt with the learned potential PET-MAD, which also gave the vibrations, and relaxed with its cell in r²SCAN (our DFT code). The gap with vibrations is from one snapshot, so its difference from the gap at rest is noisy. A gap is at Γ. It passes over one filled level for every 20 anions, and up to as many empty ones that are spread over fewer than ten atoms. The optical permittivity is from r²SCAN in VASP.", "check_against_measurements": {"summary": "Barriers for holes were compared with 18 photoemission values from three groups, mostly of simple oxides on GaN. A change of insulator within one group's values was 0.63 eV off, against 1.03 eV for predicting no change, but among the metal oxides alone it was hardly better than predicting no change. Barriers for electrons failed the same check (1.6 eV off, no better than no change), and oxynitrides, the interface's own dipole and the other properties are unchecked.", "properties": {"barrier for holes": {"bar": "missed, with an error in a change of 0.63 eV, where 0.5 was allowed and predicting no change gives 1.03", "least_change_taken_as_resolved": "0.65 eV"}}, "failed": {"barrier for electrons": "an error in a change of 1.63 eV, against a bar of 0.50 and 1.60 for predicting no change"}}, "known_limit": "Against 12 measured cases on GaN and SiC, ten of this method's conduction edges were within about 0.8 eV, as often high as low. MgO's was about 3 eV too low, and that of an oxide of Al and Ti 1.5 eV too high. So a change in the barrier for electrons between insulators was no better than predicting none.", "caveats": ["By our own rule, a cell is partly crystallised if its cations' strongest Bragg peak is over half a perfect crystal's. Glassy ones have 0.15 to 0.4 of it, and some lie between.", "The hybrid's gaps of these glasses can miss those of real films by about 2 eV either way. Silica's is 9.9 eV against a measured 8.9 (Afanas'ev and Stesmans, 2000), and MgO's barriers on GaN are 2.3 eV for holes and 0.1 for electrons, against a measured 1.2 and 2.8 (Supardan and colleagues, 2019)."], "quench_ps": 13.8, "partly_crystallised": false, "density_g_cm3": 5.88, "optical_permittivity_zz": 4.178, "gap_ev": {"r2scan": 3.885, "hse06": 4.883, "dielectric_dependent_pbe0": 5.53, "dielectric_dependent_pbe0_with_vibrations": 5.219}, "cations": {"La": {"anions_around": 6.235, "median_bond_angstrom": 2.444}, "Sc": {"anions_around": 5.25, "median_bond_angstrom": 2.104}}, "largest_force_left_ev_angstrom": 0.022, "structure_from_learned_potential": {"lattice_angstrom": [[11.783, 0.0, 0.0], [0.0, 11.783, 0.0], [0.0, 0.0, 11.783]], "sites_fractional": [["O", 0.0567, 0.7952, 0.5808], ["O", 0.7608, 0.4169, 0.838], ["Sc", 0.0569, 0.3976, 0.5545], ["La", 0.8951, 0.524, 0.7505], ["La", 0.4231, 0.5026, 0.7741], ["O", 0.1857, 0.3316, 0.4714], ["La", 0.6182, 0.7507, 0.8638], ["O", 0.4081, 0.8494, 0.5313], ["La", 0.2217, 0.8455, 0.8863], ["La", 0.6363, 0.3342, 0.6982], ["La", 0.2101, 0.9125, 0.5325], ["La", 0.4307, 0.7666, 0.3508], ["O", 0.074, 0.2215, 0.9149], ["O", 0.38, 0.9106, 0.2123], ["La", 0.876, 0.2611, 0.9047], ["Sc", 0.1342, 0.6663, 0.6824], ["La", 0.7989, 0.9263, 0.3796], ["O", 0.6002, 0.8987, 0.3692], ["O", 0.7638, 0.4685, 0.5843], ["O", 0.0234, 0.5627, 0.592], ["O", 0.5495, 0.1492, 0.1806], ["La", 0.5393, 0.4525, 0.3319], ["La", 0.8845, 0.9511, 0.0383], ["O", 0.5869, 0.743, 0.0912], ["O", 0.0194, 0.3422, 0.7146], ["La", 0.6996, 0.4949, 0.0094], ["O", 0.2529, 0.7862, 0.6912], ["O", 0.7744, 0.6809, 0.7367], ["Sc", 0.4245, 0.7883, 0.6935], ["O", 0.7513, 0.9884, 0.5847], ["O", 0.0778, 0.0815, 0.5394], ["La", 0.4086, 0.1279, 0.8324], ["La", 0.993, 0.6801, 0.4151], ["La", 0.1703, 0.8586, 0.207], ["La", 0.4045, 0.6309, 0.06], ["O", 0.5466, 0.5735, 0.9125], ["La", 0.025, 0.6537, 0.0276], ["O", 0.2073, 0.7821, 0.383], ["O", 0.9501, 0.8007, 0.2542], ["La", 0.8747, 0.1381, 0.5867], ["La", 0.2229, 0.4546, 0.3014], ["La", 0.7528, 0.19, 0.2044], ["La", 0.3695, 0.1219, 0.2755], ["O", 0.7944, 0.3377, 0.0745], ["O", 0.8398, 0.604, 0.0998], ["O", 0.992, 0.4736, 0.9435], ["O", 0.2765, 0.2656, 0.7423], ["O", 0.0895, 0.9436, 0.031], ["O", 0.3749, 0.5841, 0.2616], ["O", 0.7698, 0.202, 0.7413], ["O", 0.9426, 0.0293, 0.754], ["O", 0.7857, 0.8709, 0.8894], ["O", 0.5522, 0.4629, 0.1386], ["La", 0.5459, 0.9963, 0.5408], ["La", 0.0515, 0.1827, 0.36], ["O", 0.333, 0.4602, 0.973], ["O", 0.3283, 0.1676, 0.0303], ["La", 0.9661, 0.4069, 0.1672], ["O", 0.2299, 0.5332, 0.7369], ["O", 0.7273, 0.352, 0.3271], ["O", 0.1754, 0.0511, 0.2679], ["O", 0.2582, 0.0115, 0.7755], ["Sc", 0.8351, 0.4313, 0.4276], ["O", 0.5236, 0.1585, 0.6677], ["O", 0.1472, 0.3038, 0.2081], ["O", 0.9327, 0.3014, 0.4926], ["O", 0.404, 0.764, 0.8729], ["O", 0.5206, 0.6525, 0.6811], ["O", 0.7493, 0.9363, 0.1781], ["O", 0.5859, 0.6436, 0.3705], ["O", 0.5401, 0.0103, 0.9319], ["O", 0.5152, 0.3158, 0.8651], ["O", 0.8121, 0.5922, 0.3733], ["O", 0.835, 0.776, 0.5087], ["La", 0.4548, 0.3148, 0.0492], ["La", 0.6933, 0.0319, 0.8101], ["O", 0.9545, 0.1888, 0.1681], ["O", 0.5601, 0.8922, 0.7172], ["O", 0.3743, 0.0872, 0.4638], ["La", 0.1371, 0.1411, 0.079], ["O", 0.0085, 0.4657, 0.3683], ["La", 0.167, 0.3977, 0.8688], ["La", 0.5567, 0.9512, 0.1159], ["La", 0.3581, 0.2693, 0.5514], ["La", 0.8971, 0.8418, 0.6938], ["O", 0.3894, 0.3213, 0.3291], ["O", 0.2197, 0.7338, 0.0508], ["O", 0.0456, 0.7123, 0.8211], ["O", 0.4841, 0.4114, 0.5872], ["La", 0.685, 0.65, 0.5494], ["O", 0.8568, 0.1069, 0.377], ["O", 0.7854, 0.1042, 0.9831], ["La", 0.1132, 0.1355, 0.7342], ["La", 0.7364, 0.7078, 0.2276], ["O", 0.1011, 0.5457, 0.1605]]}, "structure_after_r2scan": {"lattice_angstrom": [[11.864, -0.224, -0.175], [-0.224, 12.162, 0.191], [-0.175, 0.191, 11.388]], "sites_fractional": [["O", 0.0418, 0.7835, 0.5662], ["O", 0.7773, 0.4066, 0.8214], ["Sc", 0.0598, 0.3986, 0.5622], ["La", 0.885, 0.5482, 0.7526], ["La", 0.4308, 0.4949, 0.7607], ["O", 0.1933, 0.3518, 0.4814], ["La", 0.6449, 0.7306, 0.855], ["O", 0.3917, 0.8288, 0.5343], ["La", 0.2239, 0.8823, 0.8925], ["La", 0.652, 0.3308, 0.6705], ["La", 0.2159, 0.9169, 0.5065], ["La", 0.4314, 0.7378, 0.3402], ["O", 0.0821, 0.2568, 0.9186], ["O", 0.3854, 0.9012, 0.2182], ["La", 0.8835, 0.2467, 0.8831], ["Sc", 0.1349, 0.6953, 0.6912], ["La", 0.7592, 0.9253, 0.3619], ["O", 0.5911, 0.8389, 0.4176], ["O", 0.7732, 0.5033, 0.5747], ["O", 0.0726, 0.5313, 0.6851], ["O", 0.6081, 0.0565, 0.2525], ["La", 0.5772, 0.4118, 0.3612], ["La", 0.8887, 0.9296, 0.0351], ["O", 0.5355, 0.7307, 0.1447], ["O", 0.9989, 0.2991, 0.6921], ["La", 0.6638, 0.4442, 0.9922], ["O", 0.2366, 0.8473, 0.698], ["O", 0.7838, 0.7056, 0.7125], ["Sc", 0.4026, 0.7707, 0.7083], ["O", 0.7656, 0.9753, 0.5732], ["O", 0.1018, 0.0824, 0.5343], ["La", 0.4215, 0.1848, 0.8724], ["La", 0.9938, 0.6978, 0.3782], ["La", 0.179, 0.8676, 0.1957], ["La", 0.3813, 0.6493, 0.0295], ["O", 0.5344, 0.5791, 0.9209], ["La", 0.009, 0.6687, 0.0294], ["O", 0.1976, 0.7602, 0.3679], ["O", 0.9817, 0.7956, 0.1858], ["La", 0.8635, 0.1543, 0.5547], ["La", 0.1916, 0.5045, 0.3307], ["La", 0.7768, 0.1704, 0.1861], ["La", 0.4041, 0.0999, 0.2727], ["O", 0.8038, 0.321, 0.0617], ["O", 0.7803, 0.6296, 0.0092], ["O", 0.0039, 0.4889, 0.9513], ["O", 0.2853, 0.3015, 0.7391], ["O", 0.0888, 0.9606, 0.0286], ["O", 0.3471, 0.5643, 0.2354], ["O", 0.7648, 0.1868, 0.7281], ["O", 0.9611, 0.0448, 0.7631], ["O", 0.7832, 0.8808, 0.8716], ["O", 0.5548, 0.4077, 0.1575], ["La", 0.5306, 0.9744, 0.5504], ["La", 0.0809, 0.1866, 0.3523], ["O", 0.3132, 0.4694, 0.9595], ["O", 0.3511, 0.192, 0.0848], ["La", 0.9747, 0.398, 0.1381], ["O", 0.2902, 0.6313, 0.7351], ["O", 0.7213, 0.2989, 0.4701], ["O", 0.197, 0.056, 0.2616], ["O", 0.2484, 0.0745, 0.8735], ["Sc", 0.8413, 0.4287, 0.4349], ["O", 0.5152, 0.1522, 0.6837], ["O", 0.1652, 0.353, 0.2132], ["O", 0.957, 0.3059, 0.445], ["O", 0.4041, 0.798, 0.8938], ["O", 0.5282, 0.6556, 0.687], ["O", 0.7396, 0.8711, 0.1602], ["O", 0.5795, 0.6034, 0.3688], ["O", 0.5385, 0.0493, 0.9478], ["O", 0.5394, 0.3492, 0.8513], ["O", 0.7842, 0.4801, 0.2812], ["O", 0.806, 0.7374, 0.3908], ["La", 0.363, 0.3743, 0.1401], ["La", 0.6706, 0.0337, 0.8106], ["O", 0.9831, 0.1986, 0.1638], ["O", 0.5539, 0.8817, 0.7241], ["O", 0.367, 0.0661, 0.474], ["La", 0.1549, 0.1411, 0.0603], ["O", 0.0023, 0.5179, 0.4493], ["La", 0.1581, 0.4237, 0.845], ["La", 0.554, 0.9242, 0.1057], ["La", 0.3631, 0.2566, 0.5464], ["La", 0.9063, 0.8712, 0.6982], ["O", 0.4158, 0.2854, 0.3398], ["O", 0.2021, 0.7421, 0.0438], ["O", 0.0404, 0.7429, 0.823], ["O", 0.4902, 0.4034, 0.5692], ["La", 0.6688, 0.6724, 0.538], ["O", 0.8726, 0.0894, 0.3553], ["O", 0.7965, 0.0912, 0.0001], ["La", 0.1233, 0.1483, 0.7296], ["La", 0.713, 0.6652, 0.2071], ["O", 0.0469, 0.5682, 0.2061]]}, "run_times": ["r²SCAN and HSE06 on the channel's crystal in our DFT code (4 atoms): 11 s on 16 vCPUs (Intel Xeon).", "melt, quench and vibrations of the glass with PET-MAD, 6 runs (95 atoms): 1,626 to 1,825 s each on 4 vCPUs (AMD EPYC).", "r²SCAN relaxation of the glass in our DFT code, 6 runs (95 atoms): 167 to 710 s each on 16 vCPUs (AMD EPYC, Intel Xeon).", "levels of the glass in our DFT code, once with HSE06 and twice with dielectric-dependent PBE0, 6 runs (95 atoms): 281 to 521 s each on 16 vCPUs (AMD EPYC).", "melt and quench of the insulator on the channel with PET-MAD, 10 runs (277 atoms): 758 to 1,198 s each on 16 vCPUs (AMD EPYC, Intel Xeon).", "r²SCAN relaxation of the stack in our DFT code, 10 runs (367 atoms): 525 to 1,935 s each on 16 vCPUs (Intel Xeon)."]}